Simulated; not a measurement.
{"material": "amorphous Al₀.₅Hf₀.₅O₁.₅N₀.₁₇ on 4H-SiC", "family": "amorphous insulators on GaN and silicon carbide", "design": {"channel": "4H-SiC", "host": "Al", "guest": "Hf", "share": 0.5, "nitrogen": 0.1}, "what": "one cell of amorphous Al₀.₅Hf₀.₅O₁.₅N₀.₁₇", "formula": "Al21Hf21N7O63", "method": "Quenched from the melt with the learned potential PET-MAD, which also gave the vibrations, and relaxed with its cell in r²SCAN (our DFT code). The gap with vibrations is from one snapshot, so its difference from the gap at rest is noisy. A gap is at Γ. It passes over one filled level for every 20 anions, and up to as many empty ones that are spread over fewer than ten atoms. The optical permittivity is from r²SCAN in VASP.", "check_against_measurements": {"summary": "Barriers for holes were compared with 18 photoemission values from three groups, mostly of simple oxides on GaN. A change of insulator within one group's values was 0.63 eV off, against 1.03 eV for predicting no change, but among the metal oxides alone it was hardly better than predicting no change. Barriers for electrons failed the same check (1.6 eV off, no better than no change), and oxynitrides, the interface's own dipole and the other properties are unchecked.", "properties": {"barrier for holes": {"bar": "missed, with an error in a change of 0.63 eV, where 0.5 was allowed and predicting no change gives 1.03", "least_change_taken_as_resolved": "0.65 eV"}}, "failed": {"barrier for electrons": "an error in a change of 1.63 eV, against a bar of 0.50 and 1.60 for predicting no change"}}, "known_limit": "Against 12 measured cases on GaN and SiC, ten of this method's conduction edges were within about 0.8 eV, as often high as low. MgO's was about 3 eV too low, and that of an oxide of Al and Ti 1.5 eV too high. So a change in the barrier for electrons between insulators was no better than predicting none.", "caveats": ["By our own rule, a cell is partly crystallised if its cations' strongest Bragg peak is over half a perfect crystal's. Glassy ones have 0.15 to 0.4 of it, and some lie between.", "The hybrid's gaps of these glasses can miss those of real films by about 2 eV either way. Silica's is 9.9 eV against a measured 8.9 (Afanas'ev and Stesmans, 2000), and MgO's barriers on GaN are 2.3 eV for holes and 0.1 for electrons, against a measured 1.2 and 2.8 (Supardan and colleagues, 2019)."], "quench_ps": 13.8, "partly_crystallised": false, "density_g_cm3": 6.31, "optical_permittivity_zz": 3.537, "gap_ev": {"r2scan": 4.226, "hse06": 5.146, "dielectric_dependent_pbe0": 6.172, "dielectric_dependent_pbe0_with_vibrations": 6.07}, "cations": {"Al": {"anions_around": 4.333, "median_bond_angstrom": 1.799}, "Hf": {"anions_around": 6.19, "median_bond_angstrom": 2.121}}, "largest_force_left_ev_angstrom": 0.049, "structure_from_learned_potential": {"lattice_angstrom": [[11.25, 0.0, 0.0], [0.0, 11.25, 0.0], [0.0, 0.0, 11.25]], "sites_fractional": [["O", 0.4726, 0.4256, 0.8499], ["Al", 0.4461, 0.2545, 0.8597], ["Al", 0.9248, 0.5735, 0.1173], ["Al", 0.116, 0.0493, 0.6427], ["Hf", 0.7494, 0.2635, 0.7175], ["O", 0.6362, 0.1878, 0.5666], ["O", 0.9448, 0.7397, 0.1216], ["O", 0.1384, 0.1993, 0.5873], ["Hf", 0.389, 0.7806, 0.9817], ["N", 0.7423, 0.2835, 0.1457], ["O", 0.7926, 0.3525, 0.8776], ["Hf", 0.9102, 0.767, 0.9419], ["Al", 0.5115, 0.4811, 0.7058], ["O", 0.1526, 0.4382, 0.2894], ["O", 0.1483, 0.4266, 0.5772], ["O", 0.5578, 0.7719, 0.4801], ["O", 0.2453, 0.7806, 0.1161], ["O", 0.6925, 0.0802, 0.9927], ["O", 0.2858, 0.8489, 0.8491], ["Al", 0.3262, 0.8749, 0.5203], ["Hf", 0.1623, 0.7697, 0.7494], ["Hf", 0.8531, 0.9358, 0.7209], ["Al", 0.0987, 0.4118, 0.147], ["Al", 0.6577, 0.8375, 0.1564], ["O", 0.3885, 0.2511, 0.7003], ["O", 0.2026, 0.9181, 0.6126], ["Hf", 0.8058, 0.4773, 0.5261], ["O", 0.3168, 0.8988, 0.3653], ["O", 0.4567, 0.9354, 0.6007], ["Al", 0.4013, 0.1779, 0.3571], ["O", 0.7948, 0.1456, 0.3563], ["Hf", 0.0851, 0.559, 0.4098], ["O", 0.8782, 0.3071, 0.5968], ["O", 0.7373, 0.8402, 0.6009], ["O", 0.1596, 0.0821, 0.0803], ["O", 0.6635, 0.7216, 0.2626], ["Hf", 0.565, 0.8052, 0.6714], ["N", 0.892, 0.5293, 0.6862], ["Hf", 0.4638, 0.6113, 0.4845], ["O", 0.0926, 0.7297, 0.9198], ["Hf", 0.4482, 0.4634, 0.0253], ["O", 0.3321, 0.4064, 0.1543], ["Al", 0.0366, 0.3198, 0.6313], ["Hf", 0.3033, 0.23, 0.0936], ["O", 0.0436, 0.3076, 0.7853], ["O", 0.6685, 0.4306, 0.6829], ["O", 0.9703, 0.7777, 0.7284], ["N", 0.3927, 0.4718, 0.5952], ["Hf", 0.8698, 0.3191, 0.2811], ["Al", 0.3182, 0.4576, 0.3086], ["O", 0.7696, 0.095, 0.7604], ["O", 0.5894, 0.5322, 0.0911], ["O", 0.9426, 0.3963, 0.1185], ["O", 0.874, 0.6551, 0.4926], ["O", 0.3432, 0.7234, 0.5689], ["Al", 0.7991, 0.011, 0.2784], ["Hf", 0.3103, 0.0266, 0.8886], ["O", 0.4698, 0.5259, 0.3196], ["O", 0.0091, 0.2138, 0.255], ["O", 0.0872, 0.559, 0.1007], ["O", 0.3333, 0.1143, 0.2342], ["O", 0.2714, 0.5659, 0.423], ["N", 0.4669, 0.0496, 0.8162], ["O", 0.8762, 0.5726, 0.9685], ["Hf", 0.4863, 0.1114, 0.6423], ["O", 0.3735, 0.1379, 0.5041], ["O", 0.5932, 0.221, 0.7995], ["Al", 0.2494, 0.5714, 0.6055], ["Hf", 0.6492, 0.5393, 0.2583], ["Al", 0.8491, 0.0409, 0.9965], ["N", 0.2932, 0.2078, 0.9145], ["O", 0.8473, 0.8707, 0.3358], ["O", 0.34, 0.3201, 0.3848], ["O", 0.0812, 0.9433, 0.2487], ["O", 0.5068, 0.7527, 0.8445], ["O", 0.5443, 0.7994, 0.059], ["Al", 0.9813, 0.8169, 0.2554], ["Hf", 0.7849, 0.5293, 0.8206], ["Al", 0.6697, 0.2172, 0.4174], ["Hf", 0.1005, 0.2032, 0.9047], ["O", 0.1043, 0.6553, 0.5722], ["O", 0.7194, 0.3645, 0.3932], ["O", 0.5517, 0.19, 0.3162], ["O", 0.1472, 0.0594, 0.7999], ["N", 0.9109, 0.9384, 0.8924], ["O", 0.2329, 0.6167, 0.7546], ["O", 0.8225, 0.5352, 0.2329], ["O", 0.7541, 0.8269, 0.0333], ["O", 0.6574, 0.9834, 0.2166], ["O", 0.8905, 0.022, 0.1497], ["Al", 0.1765, 0.6633, 0.0356], ["Al", 0.0353, 0.0828, 0.1782], ["Al", 0.6298, 0.0638, 0.8488], ["Hf", 0.2595, 0.9387, 0.2053], ["O", 0.3283, 0.6071, 0.0012], ["O", 0.5558, 0.6264, 0.6576], ["O", 0.66, 0.9105, 0.8065], ["O", 0.9442, 0.4377, 0.4134], ["N", 0.4844, 0.2667, 0.0387], ["O", 0.1482, 0.3126, 0.0461], ["Al", 0.6437, 0.795, 0.9201], ["Al", 0.8447, 0.3096, 0.0209], ["O", 0.0514, 0.6986, 0.3226], ["O", 0.3661, 0.9594, 0.0469], ["Al", 0.9568, 0.6616, 0.6268], ["Hf", 0.2941, 0.31, 0.5615], ["Hf", 0.6087, 0.1714, 0.132], ["Hf", 0.7314, 0.7553, 0.4374], ["O", 0.7489, 0.7048, 0.8388], ["O", 0.9308, 0.1803, 0.9844], ["O", 0.9676, 0.0151, 0.6224], ["O", 0.6667, 0.5774, 0.4467]]}, "structure_after_r2scan": {"lattice_angstrom": [[11.256, -0.154, 0.07], [-0.154, 11.3, -0.026], [0.07, -0.026, 11.219]], "sites_fractional": [["O", 0.4765, 0.4279, 0.8498], ["Al", 0.449, 0.2607, 0.8621], ["Al", 0.9258, 0.5733, 0.1163], ["Al", 0.1172, 0.0471, 0.6422], ["Hf", 0.75, 0.2623, 0.7171], ["O", 0.6379, 0.1855, 0.5673], ["O", 0.9451, 0.7398, 0.1227], ["O", 0.1389, 0.1976, 0.5881], ["Hf", 0.3884, 0.7832, 0.9805], ["N", 0.744, 0.2802, 0.1458], ["O", 0.7937, 0.3508, 0.8772], ["Hf", 0.9091, 0.7682, 0.9432], ["Al", 0.5131, 0.4824, 0.7035], ["O", 0.1543, 0.4416, 0.2874], ["O", 0.1499, 0.4242, 0.5768], ["O", 0.5573, 0.7705, 0.4786], ["O", 0.2422, 0.7835, 0.1152], ["O", 0.6907, 0.0785, 0.993], ["O", 0.2859, 0.847, 0.848], ["Al", 0.3264, 0.8746, 0.5195], ["Hf", 0.1624, 0.7664, 0.7486], ["Hf", 0.852, 0.9355, 0.7215], ["Al", 0.1, 0.4129, 0.1449], ["Al", 0.656, 0.8369, 0.1574], ["O", 0.3909, 0.2508, 0.7021], ["O", 0.2025, 0.9176, 0.6113], ["Hf", 0.8036, 0.4788, 0.5252], ["O", 0.3152, 0.8969, 0.3641], ["O", 0.4584, 0.938, 0.5925], ["Al", 0.3999, 0.1807, 0.3576], ["O", 0.7941, 0.1442, 0.3567], ["Hf", 0.0873, 0.5621, 0.408], ["O", 0.8815, 0.3082, 0.5983], ["O", 0.7338, 0.8413, 0.6008], ["O", 0.1581, 0.0846, 0.0791], ["O", 0.6635, 0.7217, 0.2622], ["Hf", 0.559, 0.807, 0.6705], ["N", 0.8895, 0.5307, 0.6865], ["Hf", 0.4615, 0.6116, 0.4848], ["O", 0.091, 0.7301, 0.9198], ["Hf", 0.4461, 0.4688, 0.0249], ["O", 0.3344, 0.4075, 0.1554], ["Al", 0.0384, 0.3168, 0.6322], ["Hf", 0.3024, 0.2311, 0.0943], ["O", 0.0493, 0.3062, 0.7859], ["O", 0.6669, 0.4275, 0.6807], ["O", 0.97, 0.7798, 0.7278], ["N", 0.3906, 0.472, 0.5976], ["Hf", 0.8706, 0.3173, 0.2815], ["Al", 0.3181, 0.4573, 0.3099], ["O", 0.7701, 0.0949, 0.7592], ["O", 0.5887, 0.537, 0.0877], ["O", 0.9438, 0.3952, 0.1183], ["O", 0.8709, 0.658, 0.4953], ["O", 0.3455, 0.7263, 0.5741], ["Al", 0.798, 0.0101, 0.2783], ["Hf", 0.3115, 0.0252, 0.8874], ["O", 0.4698, 0.5258, 0.3191], ["O", 0.0106, 0.2157, 0.2549], ["O", 0.0868, 0.5599, 0.1013], ["O", 0.3307, 0.116, 0.2356], ["O", 0.2742, 0.5683, 0.4248], ["N", 0.4681, 0.0368, 0.8112], ["O", 0.8788, 0.572, 0.9672], ["Hf", 0.4863, 0.1126, 0.6423], ["O", 0.3736, 0.1399, 0.5049], ["O", 0.5916, 0.2157, 0.8007], ["Al", 0.2462, 0.5659, 0.6081], ["Hf", 0.6483, 0.5429, 0.2558], ["Al", 0.8475, 0.0408, 0.9967], ["N", 0.2977, 0.2062, 0.9155], ["O", 0.8476, 0.8716, 0.3357], ["O", 0.338, 0.3206, 0.3858], ["O", 0.0802, 0.9454, 0.2497], ["O", 0.506, 0.7499, 0.8448], ["O", 0.5424, 0.8003, 0.0594], ["Al", 0.981, 0.8167, 0.2573], ["Hf", 0.7839, 0.5276, 0.8228], ["Al", 0.6695, 0.214, 0.4174], ["Hf", 0.1028, 0.2015, 0.9042], ["O", 0.104, 0.653, 0.5729], ["O", 0.722, 0.3602, 0.3972], ["O", 0.5512, 0.1896, 0.3165], ["O", 0.1503, 0.0597, 0.7984], ["N", 0.912, 0.9391, 0.8925], ["O", 0.2283, 0.6137, 0.7562], ["O", 0.8205, 0.5348, 0.2297], ["O", 0.7539, 0.8269, 0.0349], ["O", 0.6562, 0.9808, 0.2195], ["O", 0.8902, 0.024, 0.1495], ["Al", 0.1749, 0.6655, 0.0342], ["Al", 0.0358, 0.0837, 0.1801], ["Al", 0.6297, 0.0602, 0.8479], ["Hf", 0.2586, 0.9398, 0.2064], ["O", 0.3269, 0.6098, 0.0022], ["O", 0.557, 0.6273, 0.6556], ["O", 0.6615, 0.9076, 0.8082], ["O", 0.9435, 0.4435, 0.4108], ["N", 0.486, 0.2705, 0.0402], ["O", 0.1512, 0.3146, 0.0436], ["Al", 0.6438, 0.7926, 0.9207], ["Al", 0.8469, 0.3081, 0.0194], ["O", 0.0515, 0.7013, 0.3242], ["O", 0.3661, 0.9617, 0.0463], ["Al", 0.9553, 0.6637, 0.6266], ["Hf", 0.2953, 0.3073, 0.5644], ["Hf", 0.607, 0.172, 0.1312], ["Hf", 0.7312, 0.755, 0.4388], ["O", 0.7481, 0.7016, 0.843], ["O", 0.9306, 0.1806, 0.9818], ["O", 0.9683, 0.0147, 0.6217], ["O", 0.6662, 0.5762, 0.444]]}, "run_times": ["r²SCAN and HSE06 on the channel's crystal in our DFT code (8 atoms): 8 s on 16 vCPUs (Intel Xeon).", "melt, quench and vibrations of the glass with PET-MAD, 6 runs (112 atoms): 1,191 to 1,265 s each on 4 vCPUs (Intel Xeon).", "r²SCAN relaxation of the glass in our DFT code, 6 runs (112 atoms): 150 to 450 s each on 16 vCPUs (AMD EPYC).", "levels of the glass in our DFT code, once with HSE06 and twice with dielectric-dependent PBE0, 6 runs (112 atoms): 351 to 1,227 s each on 16 vCPUs (AMD EPYC, Intel Xeon).", "melt and quench of the insulator on the channel with PET-MAD, 10 runs (286 atoms): 765 to 1,638 s each on 16 vCPUs (AMD EPYC, Intel Xeon).", "r²SCAN relaxation of the stack in our DFT code, 10 runs (382 atoms): 304 to 723 s each on 16 vCPUs (Intel Xeon)."]}